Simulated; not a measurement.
{"formula": "TaAl3", "space_group": "I4/mmm", "property": "relaxed structure and ground state", "method": {"name": "r²SCAN+D3", "program": "dft", "in_general": "The crystal is relaxed with density functional theory in a plane-wave PAW code, using r²SCAN+D3, with spin. That is r²SCAN, a meta-GGA functional, with the D3(BJ) correction for dispersion forces. DFT starts from a learned potential's guess (PET-MAD or PET-OMat) where that lies near the starting structure, and from the starting structure too where the guess goes far. A few collinear magnetic orders are tried wherever a moment survives, and the relaxation keeps the starting symmetry unless such an order lowers it. All this is at 0 K, for perfectly ordered crystals, without zero-point energy, spin–orbit coupling or a Hubbard U. D3 adds an attraction between pairs of atoms, whose strength goes by their elements and their numbers of neighbours. It is used with Becke–Johnson damping and without its three-body term. D4 has one, but its pair terms differ too, since they depend on charges and have other fitted numbers. In the binding between layers, chains or molecules, that difference outweighed the triples in about half of 38 crystals that we compared. For some elements the pairs' strength can change abruptly with the number of neighbours, which put steps of up to 75 meV per atom in the energies of their measured crystals as we scaled the cells. Such steps turned up with Cr, Mn, Fe, Co, Ni, Ge, Mo, Tc, Ru, Pd, In, Sn, W, Re, Tl and Pb, though seldom with some of them."}, "values": {"volume_Å3_per_atom": 15.4, "density_g_per_cm3": 7.06, "formation_energy_eV_per_atom": -0.377, "band_gap_eV": 0.0, "magnetic_order": "none"}, "structure": {"cell": {"a": 3.817, "c": 8.46}, "sites": [["Ta", "2a", 0, 0, 0], ["Al", "2b", 0, 0, 0.5], ["Al", "4d", 0, 0.5, 0.25]], "relaxed_in": "r²SCAN+D3", "starting_structure": "a measured one from the Crystallography Open Database", "before_relaxation": {"space_group": "I4/mmm", "cell": {"a": 3.841, "c": 8.54}, "sites": [["Ta", "2a", 0, 0, 0], ["Al", "2b", 0, 0, 0.5], ["Al", "4d", 0, 0.5, 0.25]]}}, "measured": ["Measured at an unlisted temperature: a = 3.841 Å and c = 8.540 Å (Condron et al., Inorganic Chemistry, 2003; COD 4312726). The relaxed volume is 2.2% smaller."], "notes_on_the_results": {"notes": ["Relaxed TaAl₃: space group I4/mmm, 4 atoms in the primitive cell, 15.40 Å³ per atom, 7.06 g/cm³", "Neighbours: Ta has 12 Al (4 at 2.70 and 8 at 2.85 Å) [cuboctahedron]. Al1 has 4 Ta at 2.70 Å and 8 Al at 2.85 Å [cuboctahedron]. Al2 has 8 Al (4 at 2.70 and 4 at 2.85 Å) and 4 Ta at 2.85 Å [cuboctahedron]. The shortest Ta–Ta distance is 3.82 Å.", "Formation energy: −0.377 eV per atom, from bcc Ta (space group Im-3m) and fcc Al (space group Fm-3m).", "Magnetism: no moments survive from a start with parallel spins.", "Band gap (r²SCAN+D3): none, as the valence and conduction bands overlap, by at least 0.46 eV. The density of states at the Fermi level, averaged over about 0.1 eV, is 0.15 per eV per atom."]}, "run_times": {"this_calculation": ["r²SCAN+D3 single point, 3 runs (4 atoms): from 3 s (147 k-points, spin-polarised) to 4 s (600 k-points, spin-polarised, light settings) on 4 vCPUs (AMD EPYC), summing to 10 s.", "r²SCAN+D3 relaxation (4 atoms, 600 k-points, 5 steps): 4 s on 4 vCPUs (AMD EPYC).", "r²SCAN+D3 relaxation (4 atoms, 3,888 k-points, 4 steps): 5 s on 16 vCPUs (AMD EPYC).", "r²SCAN+D3 single point with band energies, 3 runs (4 atoms, 800 k-points): from 6 s (bands at 32 k-points) to 11 s (bands at 301 k-points) on 4 vCPUs (AMD EPYC), summing to 24 s.", "r²SCAN+D3 single point with band energies (4 atoms, 800 k-points, bands at 991 k-points): 7 s on 16 vCPUs (Intel Xeon).", "s-dftd3, D3 dispersion energies at several volumes (4 atoms): 1 s on 4 vCPUs (Intel Xeon).", "Together these used 5.8 vCPU-minutes."]}}